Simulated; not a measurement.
{"formula": "Sc4IrCl4", "space_group": "C2/c", "property": "Mössbauer parameters", "of": {"nucleus": "193Ir"}, "method": {"name": "r²SCAN", "program": "dft", "known_error": "These runs use's own PAW data, which differ from the ground state's."}, "notes": ["Spin–orbit coupling is left out, which can move the gradients at and beside Ir. In our tests it moved some heavy elements' by next to nothing, and Bi's in Bi₂Se₃ by over half."], "structure": {"cell": {"a": 11.232, "b": 11.13, "c": 6.325, "beta": 90.46}, "sites": [["Sc", "8f", 0.0797, 0.1871, 0.4862], ["Sc", "8f", 0.1777, 0.0774, 0.0128], ["Ir", "4e", 0, 0.9702, 0.25], ["Cl", "8f", 0.1213, 0.3032, 0.1093], ["Cl", "8f", 0.1945, 0.3878, 0.6108]], "relaxed_in": "r²SCAN", "starting_structure": "a guess, made by putting other elements into another crystal's structure, and relaxing or resizing it with learned potentials"}, "values": {"sites": {"Ir": {"isomer_shift_mm_per_s": 2.35, "quadrupole_splitting_mm_per_s": 3.58, "Vzz_1e21_V_per_m2": 23.2, "asymmetry": 0.03, "Vzz_axis": "at 52° to its shortest bond (to Sc)"}}}, "ground_state": {"method": "r²SCAN", "program": "dft", "energy_above_hull_meV_per_atom": 23, "magnetic_order": "none"}, "notes_on_the_results": {"notes": ["The parameters are for atoms at rest. Velocities are for the γ ray of 73 keV. The splitting has the sign of eQVzz, for the ground level's tabulated quadrupole moment Q of +751 mb (Stone, IAEA, INDC(NDS)-0833, 2021).", "By Löwdin's projections in the DFT code, Ir's d orbitals hold 7.94 electrons, and dxy + dx²−y² − (dxz + dyz)/2 − dz² is +0.01, with z along the axis of Vzz. These counts move charge from anions to cations, so they compare only between sites with like neighbours, and to about 0.03 electron. A positive imbalance makes Vzz more positive, but uneven p orbitals, which aren't counted, often outweigh it.", "The isomer shift is against Ir metal, from the density at the nucleus by a straight line that is fitted to the measured shifts of 7 sites. So few sites make the known error itself unsure, and five of them are complex ions, which we calculated in salts of our own choice."]}, "run_times": {"this_property": ["r²SCAN single point with electric field gradients (18 atoms, 448 k-points): 62 s on 16 vCPUs (Intel Xeon).", "r²SCAN single point with electric field gradients on a coarser k-mesh as a check (18 atoms, 250 k-points): 3.1 min on 4 vCPUs (Intel Xeon).", "r²SCAN single point (18 atoms, 250 k-points): 53 s on 16 vCPUs (Intel Xeon).", "Together these used 43 vCPU-minutes."]}}